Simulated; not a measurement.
{"formula": "BiTaO4", "space_group": "Pnna", "property": "relaxed structure and ground state", "method": {"name": "MS2", "program": "VASP 6.6.1", "in_general": "The crystal is relaxed with density functional theory in VASP, a plane-wave PAW code, using MS2, a meta-GGA functional, with spin. DFT starts from a learned potential's guess (PET-MAD or PET-OMat) where that lies near the starting structure, and from the starting structure too where the guess goes far. A few collinear magnetic orders are tried wherever a moment survives, and the relaxation keeps the starting symmetry unless such an order lowers it. All this is at 0 K, for perfectly ordered crystals, without zero-point energy, spin–orbit coupling, a Hubbard U or long-range dispersion forces. VASP gives the energies, forces and stresses, and our own optimiser moves the atoms and the cell, with the stress corrected for the finite cutoff. In our tests, runs on one structure settled in states up to 0.17 eV per atom apart, and volumes were up to 8% too small.", "caveats": ["Spin–orbit coupling, which is left out, may narrow this gap. In our tests on 266 insulators with bismuth, pooled over methods from PBE and r²SCAN to hybrids and G₀W₀, it took 0.45 eV off the gap in the median, and up to 1.7."]}, "structure": {"cell": {"a": 5.651, "b": 11.754, "c": 4.969}, "sites": [["Bi", "4c", 0.25, 0, 0.2242], ["Ta", "4d", 0.6348, 0.25, 0.25], ["O", "8e", 0.0835, 0.0978, 0.913], ["O", "8e", 0.1441, 0.6948, 0.0066]], "relaxed_in": "MS2", "starting_structure": "a measured one from the Crystallography Open Database", "before_relaxation": {"space_group": "Pnna", "cell": {"a": 5.638, "b": 11.773, "c": 4.961}, "sites": [["Bi", "4c", 0.25, 0, 0.2208], ["Ta", "4d", 0.6371, 0.25, 0.25], ["O", "8e", 0.081, 0.093, 0.906], ["O", "8e", 0.136, 0.697, 0.037]]}}, "values": {"volume_Å3_per_atom": 13.75, "density_g_per_cm3": 9.14, "formation_energy_eV_per_atom": -2.243, "band_gap_eV": 3.23, "least_direct_gap_eV": 3.26, "magnetic_order": "none"}, "measured": ["Measured at an unlisted temperature: a = 5.638 Å, b = 11.773 Å and c = 4.961 Å (Lee et al., Journal of Solid State Chemistry 174, 310, 2003; COD 1532721). The relaxed volume is 0.2% larger. In the measured cell, the relaxed fractional coordinates put every atom within 0.16 Å of its measured place."], "notes_on_the_results": {"notes": ["Relaxed BiTaO₄: space group Pnna, 24 atoms in the primitive cell, 13.75 Å³ per atom, 9.14 g/cm³", "Neighbours: Bi has 6 O (2 at 2.14, 2 at 2.31 and 2 at 2.72 Å). Ta has 6 O (2 at 1.90, 2 at 1.99 and 2 at 2.09 Å) [TaO₆ octahedron, uneven bonds, angles 81 to 98°]. O1 has 1 Ta at 1.99 Å and 2 Bi at 2.14 and 2.31 Å. O2 has 2 Ta at 1.90 and 2.09 Å (141° apart) and 1 Bi at 2.72 Å. The shortest Bi–Bi distance is 3.60 Å, Bi–Ta 3.66 Å and Ta–Ta 3.76 Å.", "DFT ends in this structure both from the starting structure and from a learned potential's guess.", "Formation energy: −2.243 eV per atom, from rhombohedral Bi (space group R-3m), bcc Ta (space group Im-3m) and O₂ molecules.", "Magnetism: no moments survive from a start with parallel spins.", "Band gap (MS2): 3.23 eV, indirect, from Γ to a point near k = (0.18, 0, 0). At their nearest, the two edges' k-points lie 0.20 Å⁻¹ apart. The least direct gap is 3.26 eV, at Γ. Spin–orbit coupling, which is left out, may narrow this gap. In our tests on 266 insulators with bismuth, pooled over methods from PBE and r²SCAN to hybrids and G₀W₀, it took 0.45 eV off the gap in the median, and up to 1.7. Here k is in the reciprocal axes of the conventional cell."]}, "run_times": {"this_calculation": ["VASP, MS2 single point, 2 runs (24 atoms, 18 k-points, spin-polarised, light settings): 15 to 47 min each on 4 vCPUs (AMD EPYC).", "VASP, MS2 single point (24 atoms, 60 k-points): 4.0 min on 16 vCPUs (AMD EPYC).", "The learned potential PET-OMat, finite-difference Hessian to precondition DFT's relaxation, 2 runs (24 atoms): 11 s each on 4 vCPUs (AMD EPYC).", "VASP, MS2 relaxation, 2 runs (24 atoms): 9.5 min (18 k-points, 4 steps) and 13 min (12 k-points, 7 steps) on 16 vCPUs (AMD EPYC).", "VASP, MS2 single point with band energies (24 atoms, 24 k-points, bands at 81 k-points): 12 min on 16 vCPUs (AMD EPYC).", "Together these used 14 vCPU-hours."]}}